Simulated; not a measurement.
{"formula": "HoAl3", "space_group": "Pm-3m", "property": "plasma frequency and Fermi velocity", "method": {"name": "r²SCAN", "program": "Our DFT code and BoltzTraP2 26.3.1", "known_error": "In our tests on 28 metals, its plasma frequencies missed the measured ones by 13% in the median and were mostly too high, most of all in the magnets Fe and FeSn, at 1.7 and 2.6 times the measured."}, "notes": ["BoltzTraP2 interpolated the bands from 110 irreducible k-points. The sums over the Fermi surface are at 300 K, without spin–orbit coupling. The plasma frequency is Drude's, unscreened. All electrons are taken to have one mean free path λ, which isn't calculated. Correlations that make electrons heavier are left out.", "The remaining notes are on the crystal's structure and ground state.", "A real form can lie above another if it is made at high pressure or temperature. DFT can also misrank two forms, as r²SCAN puts rutile above anatase, and hcp Co above bcc.", "Ho is calculated as trivalent, with its 4f electrons held in the core, so their moment and levels are left out. Its PAW file is pslibrary's, regenerated with an added f projector that was set by agreement with VASP."], "structure": {"cell": {"a": 4.219}, "sites": [["Ho", "1a", 0, 0, 0], ["Al", "3c", 0, 0.5, 0.5]], "relaxed_in": "r²SCAN", "starting_structure": "a calculated one from the Materials Project"}, "values": {"plasma_frequency_eV": 6.17, "rms_fermi_velocity_1e5_m_per_s": 10.2, "resistivity_times_mean_free_path_1e-16_ohm_m2": 14.0}, "ground_state": {"method": "r²SCAN", "program": "our DFT code", "energy_above_hull_meV_per_atom": 7, "magnetic_order_without_4f_moments": "none"}, "notes_on_the_results": {"notes": ["On their own k-mesh, these sums have 0.26 states per eV and atom at the Fermi level.", "The remaining notes are on the crystal's structure and ground state.", "The crystal lies 7 meV per atom above another structure of this formula, one from the Materials Project in space group R-3m."]}, "run_times": {"this_property": ["Our DFT code, r²SCAN single point with band energies, 3 runs (4 atoms, 686 k-points): from 6 s (bands at 56 k-points) to 8 s (bands at 320 k-points) on 4 vCPUs (AMD EPYC), summing to 21 s.", "BoltzTraP2, band interpolation and Boltzmann transport, 2 runs (4 atoms, 2 bands): 6 s (56 irreducible k-points) and 7 s (110 irreducible k-points) on 4 vCPUs (AMD EPYC).", "Together these used 2.3 vCPU-minutes."]}}